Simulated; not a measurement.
{"formula": "La2Ni3ZnSi4", "space_group": "P-4m2", "property": "relaxed structure and formation energy", "method": {"name": "r²SCAN", "program": "dft", "known_error": "On alloys and other crystals with few anions or none in our tests, it missed measured formation enthalpies by 0.05 eV per atom and volumes by 1.5% on average. Its competing phases and elements may have used one too. Put on one zero, their energies agreed within 0.13 meV per atom in nine of ten, but about one magnetic run in fifty ended in another state."}, "notes": ["A learned potential took the relaxation's first steps, and DFT finished it. No distortion of lower symmetry was looked for, except any that an order of spins or orbitals brings, so the crystal may be unstable against one.", "The hull is built from a list of measured and predicted phases of these elements, in the same method. Most of those were relaxed by a learned potential and then loosely by DFT, which in a few left the potential's cell as it was.", "In our tests the cohesive energies of 22 transition metals missed by 0.4 eV per atom on average, and a compound carries its elements' errors in proportion.", "The states at the Fermi level are averaged over about 0.1 eV.", "A label such as Ni1 counts that element's sites, in the structure's order.", "Our list of phases has no other structure of this formula, so none was compared."], "structure": {"cell": {"a": 4.105, "c": 9.817}, "sites": [["La", "2g", 0, 0.5, 0.2555], ["Ni", "1a", 0, 0, 0], ["Ni", "2g", 0, 0.5, 0.6166], ["Zn", "1b", 0.5, 0.5, 0], ["Si", "1c", 0.5, 0.5, 0.5], ["Si", "1d", 0, 0, 0.5], ["Si", "2g", 0, 0.5, 0.8624]], "relaxed_in": "r²SCAN", "before_relaxation": {"source": "a calculated one from the Alexandria database", "space_group": "P-4m2", "cell": {"a": 4.129, "c": 9.814}, "sites": [["La", "2g", 0, 0.5, 0.2552], ["Ni", "1a", 0, 0, 0], ["Ni", "2g", 0, 0.5, 0.6163], ["Zn", "1b", 0.5, 0.5, 0], ["Si", "1c", 0.5, 0.5, 0.5], ["Si", "1d", 0, 0, 0.5], ["Si", "2g", 0, 0.5, 0.8608]]}}, "values": {"formation_energy_eV_per_atom": -0.737, "energy_above_hull_meV_per_atom": 4, "cohesive_energy_eV_per_atom": 4.93, "band_gap_eV": 0.0, "states_at_fermi_level_per_eV_per_atom": 0.39, "unenhanced_sommerfeld_coefficient_mJ_per_K2_per_mol_of_atoms": 0.92, "density_g_per_cm3": 6.34, "volume_Å3_per_atom": 16.54, "magnetic_order": "none", "dimensions_of_bonding": 3, "is_polar": false, "nearest_neighbours_Å": {"Ni–Si": 2.35, "Zn–Si": 2.46, "La–Si": 3.12}, "neighbours": {"La": "8 Si (4 at 3.12 and 4 at 3.16 Å), 6 Ni (4 at 3.16 and 2 at 3.24 Å) and 2 Zn at 3.24 Å", "Ni1": "4 Si at 2.46 Å, 4 Zn at 2.90 Å and 4 La at 3.24 Å", "Ni2": "5 Si (4 at 2.35 and 1 at 2.41 Å) and 4 La at 3.16 Å", "Zn": "4 Si at 2.46 Å, 4 Ni at 2.90 Å and 4 La at 3.24 Å", "Si1 and Si2": "4 Ni at 2.35 Å, 4 Si at 2.90 Å and 4 La at 3.16 Å", "Si3": "3 Ni (1 at 2.41 and 2 at 2.46 Å), 2 Zn at 2.46 Å and 4 La at 3.12 Å"}, "shortest_distances_of_other_pairs_Å": {"Ni–Ni": 3.7}, "lowest_mixture_of_other_formulas": [{"formula": "LaNiSi2", "space_group": "Cmcm", "share_of_atoms": 0.567, "formation_energy_eV_per_atom": -0.832, "structure_is_from": "the Materials Project"}, {"formula": "LaNi2Si2", "space_group": "I4/mmm", "share_of_atoms": 0.167, "formation_energy_eV_per_atom": -0.778, "structure_is_from": "the Materials Project"}, {"formula": "LaNi5Si3", "space_group": "Cmcm", "share_of_atoms": 0.15, "formation_energy_eV_per_atom": -0.698, "structure_is_from": "Alexandria"}, {"formula": "LaNiZn12", "space_group": "Fm-3c", "share_of_atoms": 0.117, "formation_energy_eV_per_atom": -0.299, "structure_is_by_analogy": true}], "energy_above_that_mixture_meV_per_atom": 4}, "notes_on_the_results": {"notes": ["The formation energy is relative to double hcp La, ferromagnetic fcc Ni, hcp Zn and diamond Si.", "The relaxed crystal is itself among the listed phases, one from Alexandria.", "No lower state came from starting with parallel or opposed spins."]}, "run_times": {"relaxation_and_ground_state": ["The learned potential PET-OMat, first guess at the structure, which DFT may not use (10 atoms): 12 s on 4 vCPUs (AMD EPYC).", "r²SCAN single point, 10 runs: from 12 s (10 atoms, 196 k-points, light settings) to 52 s (20 atoms, 98 k-points, spin-polarised, light settings) on 4 vCPUs (AMD EPYC), summing to 4.5 min.", "r²SCAN single point (20 atoms, 128 k-points, spin-polarised, light settings): 31 s on 16 vCPUs (AMD EPYC).", "r²SCAN relaxation (10 atoms, 256 k-points, 5 steps): 13 s on 16 vCPUs (AMD EPYC).", "r²SCAN single point with band energies (10 atoms, 256 k-points, bands at 148 k-points): 11 s on 16 vCPUs (AMD EPYC).", "Together these used 33 vCPU-minutes."]}}